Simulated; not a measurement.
{"formula": "PdAl6", "space_group": "Cmcm", "property": "orbital make-up of the electronic states", "method": {"name": "r²SCAN, with Löwdin's projections of the states", "program": "our DFT code", "known_error": "In our tests on 61 crystals, our DFT code and VASP agreed within 0.05 eV on a centre and 1 point on a share nine times in ten, but another choice of orbitals often changes a share by 10 to 60% of itself, and typically moves a centre by 0.1 eV, or by 0.3 for an early metal's d and 0.7 for a metal's p."}, "notes": ["Our DFT code projects the states on free atoms' orbitals, made orthogonal by Löwdin's method, and our own script averages over energy, so counts and shares are approximate.", "A shell's centre is the mean energy of the middle 80% of its filled states, over all its element's atoms, and its marks are the means around their 10% and 90% points. Its count includes its share of the bonds, so a formally empty shell has one too.", "Energies are from the Fermi level, and states are counted down to −12 eV, or −17 for Al 3p. A shell may have gaps between its marks, so its centre is a mean and needn't be a level. Weight in a distant band can pull a mark far out, and the centre too.", "Densities of states are of both spins, and are converged to about 5%, except beside narrow peaks and in dips. Those at the Fermi level are averaged over about 0.1 eV, so beside a steep edge they take in its tail.", "The rest of the states lies in shells that aren't named, such as most elements' outer s, or in no orbital, as between the atoms. Most metals' empty p shells aren't projected on, so their neighbours' counts and shares take in part of that weight."], "values": {"filled_shells": {"Pd 4d": {"electrons_per_atom": 9.3, "centre_eV": -5.06, "lower_mark_eV": -6.4, "upper_mark_eV": -3.1}, "Al 3p": {"electrons_per_atom": 2.1, "centre_eV": -4.53, "lower_mark_eV": -8.9, "upper_mark_eV": -0.9}}, "states_at_the_fermi_level_per_eV_per_atom": 0.38, "mean_states_per_eV_per_atom_in_ranges_from_the_fermi_level": {"−1.5 to 0 eV": 0.32, "−0.3 to 0 eV": 0.4, "0 to 0.3 eV": 0.37, "0 to 1.5 eV": 0.39}, "shares_at_the_fermi_level_percent": {"Al 3p": 53, "Pd 4d": 8, "the rest": 39}, "states_at_the_fermi_level_per_eV_per_atom_of_its_element": {"Pd 4d": 0.21, "Al 3p": 0.24}}, "structure": {"cell": {"a": 7.692, "b": 6.399, "c": 9.138}, "sites": [["Pd", "4c", 0, 0.0234, 0.25], ["Al", "8e", 0.1885, 0, 0], ["Al", "8f", 0, 0.3624, 0.1035], ["Al", "8g", 0.1823, 0.6902, 0.25]], "relaxed_in": "r²SCAN", "starting_structure": "a calculated one from the Alexandria database"}, "ground_state": {"method": "r²SCAN", "program": "our DFT code", "energy_above_hull_meV_per_atom": 105, "magnetic_order": "none"}, "notes_on_the_results": {"notes": ["Within 1.5 eV of the Fermi level the density of states, per eV and atom and averaged over about 0.1 eV, is highest (0.45) at +1.45 eV. Within 1.5 eV of the Fermi level it is lowest (0.20) at the lower end of that range."]}, "run_times": {"this_property": ["Our DFT code, r²SCAN single point with density of states (14 atoms, 196 k-points, 1,568-point k-mesh for the density of states): 17 s on 16 vCPUs (AMD EPYC)."]}}